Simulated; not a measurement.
{"formula": "Hg5Se4S", "space_group": "R3m", "property": "Seebeck coefficient against doping and temperature", "of": {"carriers": "holes"}, "method": {"name": "Boltzmann equation at a constant relaxation time, on HSE06's bands with spin–orbit coupling, as our own script fitted them to its levels and r²SCAN's", "program": "The DFT code and BoltzTraP2 26.3.1", "known_error": "In our tests on five undoped semimetals at 300 K, it had the wrong sign in two, and missed the measured coefficients by 8 to 79 μV/K, while it gave another, Fe₂VAl, a false gap of about 1 eV. In later tests with the DFT code on ScAs and WSi₂, whose bands overlap by over 1 eV, it had the right signs, and missed their small coefficients by up to 7 μV/K. In our tests on 16 doped crystals with gaps under 1 eV in r²SCAN, it missed 66 measured coefficients by 20 μV/K in the median, and nine in ten by under 70."}, "notes": ["BoltzTraP2 interpolated the bands from 111 k-points that symmetry leaves distinct, and misses further points near the edges by about 5 meV.", "Each mass is that of one parabolic band with as many holes and the same conductivity or Seebeck coefficient. Those are of the holes alone, and count the undoped crystal's own among them.", "The values without an axis are for grains of all orientations side by side.", "While one sign of carrier conducts, the coefficient depends on how the relaxation time changes with energy, and not on its length. The second set of values has scattering in proportion to the density of states, which in doped crystals missed measurements by more, nearly always falling short, and sometimes had the wrong sign. Among undoped semimetals it had the measured sign in CoSi, NbP, NbAs, TaAs and ScAs, but on r²SCAN's bands not in Fe₂VAl.", "Doping only moves the Fermi level in the static crystal's bands, which is crude at 10²¹ per cm³. Phonon drag and polarons are left out, and whether the crystal can be so doped or so heated isn't calculated."], "caution": "Some of these results are doubtful; see the notes after them.", "structure": {"cell": {"a": 4.307, "c": 52.844}, "sites": [["Hg", "3a", 0, 0, 0], ["Hg", "3a", 0, 0, 0.1977], ["Hg", "3a", 0, 0, 0.3956], ["Hg", "3a", 0, 0, 0.5987], ["Hg", "3a", 0, 0, 0.7966], ["Se", "3a", 0, 0, 0.1475], ["Se", "3a", 0, 0, 0.5485], ["Se", "3a", 0, 0, 0.7464], ["Se", "3a", 0, 0, 0.9495], ["S", "3a", 0, 0, 0.3473]], "relaxed_in": "r²SCAN+rVV10", "starting_structure": "a calculated one from the Alexandria database"}, "values": {"net_doping_per_cm3": [1e+18, 1e+19, 1e+20, 1e+21], "seebeck_coefficient_microvolt_per_K": {"300 K": [-36, 126, 85, 41], "600 K": [-69, 10, 152, 77], "900 K": [-69, -35, 170, 109]}, "seebeck_coefficient_with_scattering_by_density_of_states_microvolt_per_K": {"300 K": [-115, -140, 11, 19], "600 K": [-82, -116, -124, 29], "900 K": [-66, -84, -150, 19]}, "seebeck_coefficient_by_axis_microvolt_per_K": {"a": {"300 K": [-20, 140, 81, 38], "600 K": [-52, 36, 149, 75], "900 K": [-54, -13, 175, 108]}, "c": {"300 K": [-91, 50, 118, 51], "600 K": [-116, -81, 172, 87], "900 K": [-109, -96, 145, 113]}}, "conductivity_over_relaxation_time_1e18_per_ohm_m_s": {"300 K": [0.53, 0.72, 3.4, 27], "600 K": [1.5, 1.3, 3.4, 26], "900 K": [2.8, 2.4, 3.6, 26]}, "conductivity_over_relaxation_time_by_axis_1e18_per_ohm_m_s": {"a": {"300 K": [0.61, 0.91, 4.7, 33], "600 K": [1.7, 1.5, 4.4, 32], "900 K": [3.0, 2.7, 4.5, 32]}, "c": {"300 K": [0.35, 0.34, 0.94, 15], "600 K": [1.2, 0.83, 1.3, 15], "900 K": [2.4, 1.9, 1.7, 14]}}, "undoped_seebeck_coefficient_microvolt_per_K": {"300 K": -68, "600 K": -75, "900 K": -72}, "undoped_seebeck_coefficient_with_scattering_by_density_of_states_microvolt_per_K": {"300 K": -101, "600 K": -77, "900 K": -64}, "undoped_seebeck_coefficient_by_axis_microvolt_per_K": {"a": {"300 K": -55, "600 K": -59, "900 K": -57}, "c": {"300 K": -109, "600 K": -116, "900 K": -109}}, "undoped_conductivity_over_relaxation_time_1e18_per_ohm_m_s": {"300 K": 0.59, "600 K": 1.6, "900 K": 2.8}, "undoped_conductivity_over_relaxation_time_by_axis_1e18_per_ohm_m_s": {"a": {"300 K": 0.67, "600 K": 1.7, "900 K": 3.0}, "c": {"300 K": 0.42, "600 K": 1.3, "900 K": 2.4}}, "undoped_carriers_of_each_sign_per_cm3": {"300 K": 1.2e+18, "600 K": 4.3e+18, "900 K": 9.5e+18}, "fermi_level_below_the_valence_band_top_eV": {"300 K": [-0.02, 0.03, 0.13, 0.39], "600 K": [-0.08, -0.03, 0.1, 0.38], "900 K": [-0.14, -0.1, 0.06, 0.36]}, "conductivity_mass_in_electron_masses": {"300 K": [0.38, 0.46, 0.82, 1.1], "600 K": [0.67, 0.69, 0.86, 1.1], "900 K": [0.83, 0.84, 0.92, 1.1]}, "seebeck_mass_in_electron_masses": {"300 K": [0.35, 0.4, 0.64, 1.4], "600 K": [0.58, 0.6, 0.77, 1.3], "900 K": [0.79, 0.8, 0.91, 1.3]}, "highest_power_factor_over_relaxation_time_1e10_W_per_m_K2_s": {"300 K": 4.5, "600 K": 16, "900 K": 31}, "doping_at_that_power_factor_per_cm3": {"300 K": 8e+20, "600 K": 1e+21, "900 K": 1e+21}, "seebeck_coefficient_at_that_power_factor_microvolt_per_K": {"300 K": 46, "600 K": 79, "900 K": 109}, "with_a_coefficient_of_at_least_100_microvolt_per_K": {"highest_power_factor_over_relaxation_time_1e10_W_per_m_K2_s": {"300 K": 2.3, "600 K": 15}, "doping_at_that_power_factor_per_cm3": {"300 K": 6e+19, "600 K": 5e+20}, "seebeck_coefficient_at_that_power_factor_microvolt_per_K": {"300 K": 101, "600 K": 100}}, "overlap_of_these_bands_eV": 0.01}, "ground_state": {"method": "r²SCAN+rVV10", "program": "dft", "energy_above_hull_meV_per_atom": 32, "magnetic_order": "none"}, "notes_on_the_results": {"notes": ["The bands are r²SCAN's, corrected by a fit to HSE06's own levels at 58 k-points. Near the edges the fit misses a point that is left out of it by about 16 meV, on average.", "The bands have an overlap of 0.01 eV, against next to no gap or overlap in r²SCAN with spin–orbit coupling. A narrow gap or an overlap can change much with the method, and these results with it. HSE06 was made self-consistent on a thin k-mesh, which can widen a narrow gap by about 0.05 eV.", "Within 0.3 eV of their top, the valence bands have maxima at a point near k = (0, 0, 0.53) (2 valleys) and at the zone-boundary point k = (0, 0, 1.5) (one valley, 0.20 eV lower). Here k is in the reciprocal axes of the conventional cell. Near the valence band's top the fit misses one of HSE06's own levels by 39 meV, so a valley there may be only the fit's, and the holes' masses and coefficients may be well off. Valleys with a barrier of under 15 meV between them count as one.", "If the real crystal has a gap, even HSE06 may leave it too narrow or closed, since the structure was relaxed without one, which can move the bonds that set it.", "The undoped crystal's own electrons and holes change the coefficient by 10 μV/K or more up to 10¹⁹ per cm³ at 300 K, up to 10²⁰ at 600 K and up to 10²⁰ at 900 K, and the second set's often at heavier doping and lower temperature too. Those values, of which some even have their sign reversed, hang on the overlap, and on giving electrons and holes the same relaxation time.", "The undoped values hang on the overlap, and the coefficient above all on the assumption that electrons and holes have the same relaxation time.", "The highest power factor is sought among the dopings of 10¹⁷ to 10²¹ per cm³ that give the coefficient the carriers' own sign, and leave the Fermi level within 0.5 eV of the overlap. At 900 K it is still rising at one of those limits. At 300 and 600 K its coefficient is under 100 μV/K in size, so the carriers' own conduction of heat would leave a poor thermoelectric.", "The remaining notes are on the crystal's structure and ground state.", "The ground state's bands, in r²SCAN+rVV10, touch or overlap only slightly, and that functional can close a real gap."]}, "run_times": {"this_property": ["r²SCAN single point, 2 runs (10 atoms): 12 s (49 k-points) and 28 s (361 k-points) on 4 vCPUs (AMD EPYC).", "r²SCAN single point with band energies, 2 runs (10 atoms, 196 k-points): 23 s (bands at 88 k-points) and 33 s (bands at 280 k-points) on 16 vCPUs (AMD EPYC).", "r²SCAN single point with band energies, 2 runs (10 atoms, 196 k-points): 23 s (bands at 12 k-points) and 26 s (bands at 15 k-points) on 4 vCPUs (AMD EPYC).", "r²SCAN+SOC single point with band energies, 6 runs (10 atoms, 200 k-points): from 24 s (bands at 1 k-point) to 60 s (bands at 50 k-points) on 16 vCPUs (AMD EPYC), summing to 3.9 min.", "Gaussian-process model of a hybrid's correction to the bands, 5 runs: 2 to 3 s each on 4 vCPUs (AMD EPYC), summing to 11 s.", "HSE06+SOC single point with band energies, 5 runs (10 atoms, 16 k-points, light settings): from 2.5 min (bands at 9 k-points) to 3.1 min (bands at 12 k-points) on 32 vCPUs (AMD EPYC), summing to 14 min.", "BoltzTraP2, band interpolation and Boltzmann transport (10 atoms, 22 bands, 111 irreducible k-points): 11 s on 4 vCPUs (AMD EPYC).", "BoltzTraP2, band interpolation and search for valleys (10 atoms, 22 bands, 111 irreducible k-points): 14 s on 4 vCPUs (AMD EPYC).", "Together these used 9.0 vCPU-hours."]}}